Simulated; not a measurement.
{"formula": "K2[B(OH)3](C2O4)", "space_group": "Pnma", "property": "spin–orbit splittings at the band edges", "method": {"name": "r²SCAN with spin–orbit coupling", "program": "dft", "known_error": "In our tests on 11 semiconductors with no atom heavier than tellurium, r²SCAN's split-off energies were typically 5% under the measured ones (in Carrier and Wei, arXiv:cond-mat/0403409), while its gaps are usually too narrow, and its spin splittings have had only one test against measurement (Sakano et al., arXiv:1205.3005)."}, "notes": ["The bands, and so the gap, were made self-consistent with spin–orbit coupling, with no atom moved.", "The crystal has an inversion, which with time reversal keeps every level twofold, so no band's spins are split.", "Coordinates of k are in the reciprocal axes of the conventional cell.", "The remaining notes are on the crystal's structure and ground state.", "The gap in r²SCAN+rVV10 is typically 20 to 30% too narrow, by our tests."], "values": {"r²SCAN_gap_without_the_coupling_eV": 3.98, "r²SCAN_gap_with_the_coupling_eV": 3.98, "valence_top_at": "near k = (0, 0, 0.46)", "conduction_bottom_at": "Γ", "valence_spin_splitting_meV": 0, "valence_spin_splitting_coefficient_α_eV_Å": 0, "conduction_spin_splitting_meV": 0, "conduction_spin_splitting_coefficient_α_eV_Å": 0}, "structure": {"cell": {"a": 13.176, "b": 6.8, "c": 7.829}, "sites": [["K", "8d", 0.1056, 0.0004, 0.1877], ["H", "4c", 0.2618, 0.25, 0.464], ["H", "4c", 0.2771, 0.25, 0.0287], ["H", "4c", 0.4622, 0.25, 0.0828], ["B", "4c", 0.3519, 0.25, 0.2611], ["C", "4c", 0.0898, 0.25, 0.6129], ["C", "4c", 0.1407, 0.25, 0.7946], ["O", "4c", 0.08, 0.25, 0.9177], ["O", "4c", 0.1438, 0.25, 0.4814], ["O", "4c", 0.2363, 0.25, 0.8017], ["O", "4c", 0.2692, 0.25, 0.1535], ["O", "4c", 0.3355, 0.25, 0.4334], ["O", "4c", 0.4505, 0.25, 0.2094], ["O", "4c", 0.494, 0.25, 0.8892]], "relaxed_in": "r²SCAN+rVV10", "starting_structure": "a measured one from the Crystallography Open Database"}, "ground_state": {"method": "r²SCAN+rVV10", "program": "dft", "energy_above_hull_meV_per_atom": 44, "magnetic_order": "none"}, "notes_on_the_results": {"notes": ["Without the coupling, neither edge is a threefold level that lies clear of the other bands, so no split-off energy is given."]}, "run_times": {"this_property": ["r²SCAN single point, 2 runs (60 atoms): 12 s (18 k-points) and 20 s (72 k-points) on 16 vCPUs (AMD EPYC).", "r²SCAN single point with band energies, 2 runs (60 atoms, 18 k-points): 17 s (bands at 20 k-points) and 22 s (bands at 36 k-points) on 16 vCPUs (AMD EPYC).", "r²SCAN+SOC single point with band energies (60 atoms, 18 k-points, with a search for the band edges over many further k-points): 57 s on 16 vCPUs (AMD EPYC).", "Together these used 34 vCPU-minutes."]}}